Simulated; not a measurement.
{"formula": "Sm2OSeF2", "space_group": "P6_3/m", "property": "effective masses", "method": {"name": "r²SCAN without spin–orbit coupling or phonons, as the bare bands' conductivity masses, averaged over each edge's carriers at 300 K", "program": "Our DFT code and BoltzTraP2 26.3.1", "known_error": "We have no test with 4f electrons in the core, and in our tests against HSE06 with spin–orbit coupling, r²SCAN's mean masses were 8% off for the electrons of 12 semiconductors and 13% off for the holes of nine, which were mostly too light."}, "notes": ["A carrier's mass is the harmonic mean over directions.", "The distance to the next band is the least at one k-point, among the states within 0.1 eV of the edge.", "Real 4f levels, which are left out, can lie within the gap, and then take the place of a band edge.", "The remaining notes are on the crystal's structure and ground state.", "Sm is calculated as trivalent, with its 4f electrons held in the core, so their moment and levels are left out. Its PAW file is pslibrary's, regenerated with an added f projector that was set by agreement with VASP.", "Sm's empty 4f level may really lie below the conduction band, and narrow the gap.", "The gap in r²SCAN is usually too narrow, unless a real 4f level lies inside it."], "structure": {"cell": {"a": 13.617, "c": 3.822}, "sites": [["Sm", "6h", 0.0553, 0.2888, 0.25], ["Sm", "6h", 0.1183, 0.6035, 0.25], ["O", "6h", 0.4269, 0.0147, 0.25], ["Se", "6h", 0.4865, 0.2812, 0.25], ["F", "6h", 0.0669, 0.7522, 0.25], ["F", "6h", 0.2088, 0.1072, 0.25]], "relaxed_in": "r²SCAN", "starting_structure": "a calculated one from the Materials Project"}, "values": {"electron_mass_mₑ": 1.4, "electron_masses_by_direction_mₑ": {"in the ab plane": 2.8, "along c": 0.7}, "electron_density_of_states_mass_mₑ": 1.6, "effective_density_of_conduction_states_at_300_K_per_cm3": 5.1e+19, "conduction_bottom_at": "Γ", "distance_to_the_next_conduction_band_eV": 0.1, "hole_mass_mₑ": 2.9, "hole_masses_by_direction_mₑ": {"in the ab plane": 14, "along c": 1.1}, "hole_density_of_states_mass_mₑ": 5.9, "effective_density_of_valence_states_at_300_K_per_cm3": 3.6e+20, "valence_top_at": "Γ", "distance_to_the_next_valence_band_eV": 0.0}, "ground_state": {"method": "r²SCAN", "program": "our DFT code", "energy_above_hull_meV_per_atom": 0, "magnetic_order_without_4f_moments": "none"}, "run_times": {"this_property": ["Our DFT code, r²SCAN single point with band energies, 6 runs (36 atoms, 24 k-points): from 13 s (bands at 18 k-points) to 2.1 min (bands at 320 k-points) on 16 vCPUs (AMD EPYC), summing to 6.8 min.", "BoltzTraP2, band interpolation and Boltzmann transport (36 atoms, 12 bands, 393 irreducible k-points): 13 s on 4 vCPUs (AMD EPYC).", "Together these used 1.8 vCPU-hours."]}}